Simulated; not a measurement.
{"formula": "Hf2VPd", "space_group": "P4/mmm", "property": "magnetic ground state among collinear orders", "method": {"name": "r²SCAN", "program": "dft", "known_error": "On metals of V to Ni other than oxides and halides in our tests, it told rightly whether a magnet has a net moment or is an antiferromagnet in 82 of 96, made strong magnets' net moments 14% too large on average, and gave moments to 13 of 22 that have no magnetic order. Its competing phases and elements may have used any of our builds. Put on one zero, their energies agreed within 0.13 meV per atom in nine of ten, but about one magnetic run in fifty ended in another state."}, "notes": ["The moments are spins alone, and a site's is that within a sphere whose radius is about 0.4 of its atom's shortest bond.", "The values with spin–orbit coupling rest on a further run, with no atom moved and the spins started along c. All the others leave it out.", "Plain r²SCAN's moments in the antiferromagnetic metals that we tested were about right where the measured ones are large, but 1 to 2 μB too high where those are about 2 μB or less. Plain r²SCAN also gives moments, small or large, to many metals that have no magnetic order."], "caution": "Some of these results are doubtful; see the notes after them.", "values": {"magnetic_order": "antiferromagnetic", "kind_of_order_is_decided_in_this_method": true, "net_moment_μB_per_formula_unit": 0.0, "site_moments_μB": {"Hf": [0.04, -0.04], "V": [1.76, -1.76]}, "with_spin_orbit": {"sizes_of_spin_moments_μB": {"V": 1.76}}, "without_it_on_the_same_k_points": {"sizes_of_spin_moments_μB": {"V": 1.75}}, "list_of_orders": [{"order": "the ground state's order (spins opposed in half of the V–V pairs at 3.33 Å, half at 4.71 Å and all at 6.49 Å)", "energy_meV_per_magnetic_atom": -9.6}, {"order": "spins opposed in half of the V–V pairs at 3.33 Å, all at 4.71 Å and all at 6.49 Å", "energy_meV_per_magnetic_atom": -2.4}, {"order": "parallel spins", "energy_meV_per_magnetic_atom": 0}, {"order": "spins opposed in none of the V–V pairs at 3.33 Å, none at 4.71 Å and all at 6.49 Å", "energy_meV_per_magnetic_atom": 2.2}, {"order": "spins opposed in all of the V–V pairs at 3.33 Å, none at 4.71 Å and none at 6.49 Å", "energy_meV_per_magnetic_atom": 29}]}, "structure": {"cell": {"a": 3.318, "c": 6.542}, "sites": [["Hf", "2g", 0, 0, 0.246], ["V", "1c", 0.5, 0.5, 0], ["Pd", "1d", 0.5, 0.5, 0.5]], "relaxed_in": "r²SCAN", "starting_structure": "a calculated one from the Alexandria database"}, "ground_state": {"method": "r²SCAN", "program": "dft", "energy_above_hull_meV_per_atom": 12}, "notes_on_the_results": {"notes": ["By their coarse meshes of k-points, the list's energies can be several meV off.", "Spins are opposed in half of the V–V pairs at 3.32 Å and in half at 4.69 Å. The spins form (112) layers 1.9 Å apart, two up and two down.", "This is the lowest state found from eight collinear starts. The list's distances and energies, per V, are from rougher runs with fewer k-points, on the structure relaxed from parallel spins. With the two compared states relaxed and with the full k-points, this state lies 18.2 meV per V below parallel spins. The list leaves out further states, from +9.4 up.", "By our own fit to the orders' energies, the couplings compete. So a non-collinear order, which this search leaves out, may be lower.", "In its magnetic order, a distortion strains the crystal by up to 0.3% and shifts atoms by up to 0.04 Å, which is averaged out in the structure that is given."]}}